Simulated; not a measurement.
{"formula": "Ca2Pt3Al9", "space_group": "Cmcm", "property": "plasma frequency and Fermi velocity", "method": {"name": "r²SCAN", "program": "The DFT code and BoltzTraP2 26.3.1", "known_error": "In our tests on 28 metals, its plasma frequencies missed the measured ones by 13% in the median and were mostly too high, most of all in the magnets Fe and FeSn, at 1.7 and 2.6 times the measured."}, "notes": ["BoltzTraP2 interpolated the bands from 1408 irreducible k-points. The sums over the Fermi surface are at 300 K, without spin–orbit coupling. The plasma frequency is Drude's, unscreened. All electrons are taken to have one mean free path λ, which isn't calculated. Correlations that make electrons heavier are left out."], "structure": {"cell": {"a": 13.11, "b": 7.624, "c": 9.483}, "sites": [["Ca", "8g", 0.163, 0.1666, 0.25], ["Pt", "4a", 0, 0, 0], ["Pt", "8e", 0.329, 0, 0], ["Al", "4c", 0, 0.8689, 0.25], ["Al", "8f", 0, 0.3334, 0.0556], ["Al", "8g", 0.1023, 0.5578, 0.25], ["Al", "16h", 0.167, 0.1677, 0.5754]], "relaxed_in": "r²SCAN", "starting_structure": "a measured one from the Crystallography Open Database"}, "values": {"plasma_frequency_eV": 3.1, "rms_fermi_velocity_1e5_m_per_s": 6.32, "resistivity_times_mean_free_path_1e-16_ohm_m2": 34.4, "lowest_plasma_frequency_eV": 2.09, "highest_plasma_frequency_eV": 3.56, "resistivity_times_mean_free_path_along_best_axis_1e-16_ohm_m2": 26.4, "resistivity_times_mean_free_path_along_worst_axis_1e-16_ohm_m2": 73.5}, "ground_state": {"method": "r²SCAN", "program": "dft", "energy_above_hull_meV_per_atom": 0, "magnetic_order": "none"}, "notes_on_the_results": {"notes": ["The plasma frequency is 3.56 eV along a, 3.44 along b and 2.09 along c, with a root mean square of 3.10. On their own k-mesh, these sums have 0.16 states per eV and atom at the Fermi level.", "The resistivity times λ is 26.4 × 10⁻¹⁶ Ω m² along a, 27.9 along b and 73.5 along c, with a harmonic mean of 34.4."]}, "run_times": {"this_property": ["r²SCAN single point with band energies, 10 runs (28 atoms, 96 k-points): from 15 s (bands at 37 k-points) to 99 s (bands at 704 k-points) on 16 vCPUs (AMD EPYC), summing to 8.0 min.", "BoltzTraP2, band interpolation and Boltzmann transport, 5 runs (28 atoms, 6 bands): from 2 s (37 irreducible k-points) to 9 s (1,408 irreducible k-points) on 4 vCPUs (Intel Xeon), summing to 21 s.", "Together these used 2.2 vCPU-hours."]}}